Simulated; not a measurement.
{"formula": "ZrTi3C2S2", "space_group": "P3m1", "property": "orbital make-up of the electronic states", "method": {"name": "r²SCAN, with Löwdin's projections of the states", "program": "our DFT code", "known_error": "In our tests on 61 crystals, our DFT code and VASP agreed within 0.05 eV on a centre and 1 point on a share nine times in ten, but another choice of orbitals often changes a share by 10 to 60% of itself, and typically moves a centre by 0.1 eV, or by 0.3 for an early metal's d and 0.7 for a metal's p."}, "notes": ["Our DFT code projects the states on free atoms' orbitals, made orthogonal by Löwdin's method, and our own script averages over energy, so counts and shares are approximate.", "A shell's centre is the mean energy of the middle 80% of its filled states, over all its element's atoms, and its marks are the means around their 10% and 90% points. Its count includes its share of the bonds, so a formally empty shell has one too.", "Energies are from the Fermi level, and states are counted down to −17 eV. A shell may have gaps between its marks, so its centre is a mean and needn't be a level. Weight in a distant band can pull a mark far out, and the centre too.", "Densities of states are of both spins, and are converged to about 5%, except beside narrow peaks and in dips. Those at the Fermi level are averaged over about 0.1 eV, so beside a steep edge they take in its tail.", "The rest of the states lies in shells that aren't named, such as most elements' outer s, or in no orbital, as between the atoms. Most metals' empty p shells aren't projected on, so their neighbours' counts and shares take in part of that weight."], "values": {"filled_shells": {"Zr 4d": {"electrons_per_atom": 3.0, "centre_eV": null, "lower_mark_eV": null, "upper_mark_eV": -0.7}, "Ti 3d": {"electrons_per_atom": 2.8, "centre_eV": -3.14, "lower_mark_eV": -8.0, "upper_mark_eV": -0.5}, "C 2p": {"electrons_per_atom": 3.4, "centre_eV": -3.59, "lower_mark_eV": -5.2, "upper_mark_eV": -2.7}, "S 3p": {"electrons_per_atom": 4.6, "centre_eV": -5.1, "lower_mark_eV": -6.8, "upper_mark_eV": -2.9}}, "states_at_the_fermi_level_per_eV_per_atom": 0.21, "mean_states_per_eV_per_atom_in_ranges_from_the_fermi_level": {"−1.5 to 0 eV": 0.3, "−0.3 to 0 eV": 0.19, "0 to 0.3 eV": 0.33, "0 to 1.5 eV": 0.52}, "shares_at_the_fermi_level_percent": {"Ti 3d": 76, "Zr 4d": 14, "S 3p": 3, "C 2p": 3, "the rest": 3}, "states_at_the_fermi_level_per_eV_per_atom_of_its_element": {"Zr 4d": 0.23, "Ti 3d": 0.42, "C 2p": 0.024, "S 3p": 0.028}}, "structure": {"cell": {"a": 3.264, "c": 11.47}, "sites": [["Zr", "1a", 0, 0, 0], ["Ti", "1a", 0, 0, 0.3091], ["Ti", "1b", "1/3", "2/3", 0.4999], ["Ti", "1b", "1/3", "2/3", 0.7931], ["C", "1c", "2/3", "1/3", 0.4043], ["C", "1c", "2/3", "1/3", 0.8866], ["S", "1a", 0, 0, 0.6464], ["S", "1b", "1/3", "2/3", 0.1626]], "relaxed_in": "r²SCAN", "starting_structure": "a calculated one from the Open Quantum Materials Database"}, "ground_state": {"method": "r²SCAN", "program": "our DFT code", "energy_above_hull_meV_per_atom": 27, "magnetic_order": "none"}, "notes_on_the_results": {"notes": ["Part of Zr 4d lies far down, among the s bands, which pull its lower mark down to −9.8 eV, and can pull its centre too, which comes out at −3.78 eV, so neither is given as a value.", "Within 1.5 eV of the Fermi level the density of states, per eV and atom and averaged over about 0.1 eV, is highest (0.98) at the upper end of that range. Within 1.5 eV of the Fermi level it is lowest (0.18) at −0.05 eV."]}, "run_times": {"this_property": ["Our DFT code, r²SCAN single point with density of states (8 atoms, 507 k-points, 3,174-point k-mesh for the density of states): 18 s on 16 vCPUs (AMD EPYC)."]}}